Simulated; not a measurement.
{"material": "amorphous B₅₆La₂₆Si₁₈ oxide", "family": "silicate glasses and oxynitrides", "design": {"base": "B", "second": "Si", "second_percent": 18, "third": "La", "third_percent": 26, "fourth": null, "fourth_percent": 0, "nitrogen": 0}, "nominal_atomic_percent": {"B": 21.62, "La": 10.04, "O": 61.39, "Si": 6.95}, "method": "One cell of this glass, which learned potentials quenched from the melt and DFT then relaxed. One cell's values scatter about the glass's. Springs kept the hot anions from pairing. So fast a quench leaves more disorder than a real glass has, and the composition may really crystallise or unmix. VASP then calculated the cells in r²SCAN+rVV10 at one k-point, without spin. A cell counts as relaxed if no force is over 0.15 eV/Å. A learned potential proposes how the ions follow a strain or a field, and directions in which it slides are pinned. That can leave one cell's modulus a fifth too high. The moduli are Voigt's averages, an upper bound. Neighbours are counted within 1.32 times the cation's usual distance to its three nearest anions, and their means are over the cations. The mean bond length averages each kind of bond's median. The formation energy is from the elements' crystals and molecules, whose runs had their own cutoff and k-meshes, with no correction. The electrons' responses are plain r²SCAN's. The spectrum is of independent electrons on a finer mesh, with the empty bands raised by HSE06's shift. Tauc's line is fitted where α is 30,000 to 200,000 per cm, and no gap is given where it ends well below the cells' lowest transitions. The index is at 633 nm, from ε∞ in a finite field, with that spectrum's dispersion.", "check_against_measurements": {"summary": "Against measurements on dense films and bulk glasses of oxides and oxynitrides, this method's mean error, and its root-mean-square error in a change, were: density 1% low and 5% (45 cases); Young's modulus 18% low and 21% (29 cases); index 1% high and 3% (34 cases); dielectric constant κ 3% low and 37% (76 cases); Tauc gap 13% low and 23% (31 cases, and 1 with no value). Over amorphous materials of all sorts, they were 1% high and 2% for 50 bond lengths, and 1% high and 13% for 53 coordination numbers. No formation energy or thermal conductivity was compared.", "properties": {"density": {"bar": "met", "least_change_taken_as_resolved": "12%"}, "Young's modulus": {"bar": "missed, with an error in a change of 21% (23% among films), against a bar of 11% and 64% for predicting no change", "least_change_taken_as_resolved": "26%"}, "refractive index": {"bar": "missed, with an error in a change of 4.1% among films, against a bar of 3.5% and 19% for predicting no change", "least_change_taken_as_resolved": "7%"}, "dielectric constant κ": {"bar": "missed, with an error in a change of 37% (45% among films), against a bar of 15% and 90% for predicting no change", "least_change_taken_as_resolved": "57%"}, "Tauc gap": {"bar": "missed, with an error in a change of 23%, against a bar of 9% and 39% for predicting no change", "least_change_taken_as_resolved": "26%"}, "mean bond length": {"bar": "missed, with an error in a change of 2.7% among films, against a bar of 2% and 22% for predicting no change", "least_change_taken_as_resolved": "4%"}, "mean coordination number": {"bar": "missed, with an error in a change of 13% (15% among films), against a bar of 10% and 69% for predicting no change", "least_change_taken_as_resolved": "17%"}}}, "atoms_in_the_cell": {"B": 22, "La": 10, "O": 62, "Si": 7}, "density_g_per_cm3": 3.661, "youngs_modulus_gpa": 57.984, "mean_coordination": 4.538, "mean_bond_length_angstrom": 1.94, "formation_energy_ev_per_atom": -2.995, "static_dielectric_constant": 10.335, "refractive_index": 1.693, "tauc_gap_ev": 6.652, "bulk_modulus_gpa": 51.027, "shear_modulus_gpa": 22.121, "electronic_dielectric_constant": 2.825, "hse06_gap_between_levels_at_gamma_ev": 6.488, "failures": [], "structure_from_the_learned_potential": {"cubic_cell_side_angstrom": 10.883, "positions_angstrom": {"B": [[8.267, 6.24, 3.837], [2.362, 6.265, 5.204], [5.281, 0.361, 6.809], [7.725, 10.516, 9.444], [2.505, 10.277, 4.902], [8.888, 9.368, 1.997], [9.933, 2.775, 1.929], [2.837, 1.34, 2.557], [6.728, 9.351, 3.332], [1.82, 1.589, 6.288], [3.097, 9.358, 9.755], [3.713, 6.708, 0.645], [5.009, 10.387, 5.037], [1.46, 8.187, 8.188], [0.065, 3.338, 5.85], [7.439, 0.258, 0.751], [8.963, 5.613, 9.895], [10.53, 9.354, 6.647], [0.576, 4.744, 1.253], [6.007, 4.069, 5.677], [4.471, 5.846, 6.641], [6.747, 6.853, 5.883]], "La": [[10.041, 6.341, 6.746], [4.353, 2.887, 8.407], [6.261, 1.865, 3.425], [4.175, 9.928, 1.58], [0.344, 0.04, 0.445], [5.75, 8.346, 8.208], [0.554, 7.52, 3.349], [10.242, 0.082, 4.186], [0.546, 3.304, 8.986], [4.977, 6.414, 3.32]], "O": [[4.088, 3.148, 0.363], [3.52, 7.594, 1.615], [4.163, 1.211, 2.838], [10.307, 9.461, 2.37], [1.856, 2.056, 10.591], [5.306, 9.865, 6.461], [4.457, 9.28, 9.887], [5.37, 0.861, 8.019], [1.553, 6.818, 8.347], [8.452, 4.959, 0.117], [10.394, 1.132, 9.249], [8.09, 9.467, 3.222], [9.922, 8.796, 5.618], [1.086, 6.595, 5.525], [9.709, 3.539, 5.218], [2.35, 2.625, 2.32], [6.391, 3.931, 1.407], [7.147, 6.671, 4.577], [2.486, 9.015, 8.516], [0.436, 4.211, 6.779], [2.427, 0.496, 5.743], [1.413, 9.61, 4.518], [8.232, 1.386, 4.81], [9.716, 5.007, 8.968], [5.715, 4.331, 9.663], [8.659, 6.95, 9.72], [8.231, 10.691, 8.19], [9.489, 6.313, 4.308], [2.197, 2.117, 7.46], [10.466, 10.738, 6.864], [4.259, 6.417, 8.011], [5.079, 0.957, 5.562], [1.849, 4.578, 0.692], [5.916, 8.488, 2.68], [8.627, 10.622, 1.177], [7.811, 5.731, 2.625], [7.165, 3.436, 6.12], [2.117, 0.232, 2.269], [3.17, 6.788, 10.296], [3.216, 5.611, 6.057], [6.145, 10.287, 4.181], [0.739, 2.15, 5.53], [7.492, 9.187, 9.826], [2.367, 9.809, 10.784], [0.294, 8.537, 7.567], [0.16, 5.859, 1.794], [5.325, 6.876, 5.939], [10.157, 9.179, 10.138], [3.792, 9.881, 4.508], [5.683, 4.142, 4.379], [8.588, 8.208, 1.198], [2.661, 4.495, 8.927], [4.653, 5.683, 0.93], [8.635, 3.226, 2.222], [5.244, 4.582, 6.73], [2.775, 6.587, 3.943], [7.435, 0.645, 10.279], [6.342, 0.43, 1.497], [9.141, 2.1, 7.243], [7.509, 7.056, 6.943], [10.68, 3.578, 1.074], [10.356, 1.592, 2.338]], "Si": [[2.491, 3.07, 0.771], [8.85, 8.371, 10.497], [5.252, 4.288, 0.275], [7.925, 4.534, 1.552], [2.908, 6.056, 8.885], [8.514, 2.591, 5.816], [9.576, 0.7, 7.958]]}}, "structure_relaxed_by_dft": {"cubic_cell_side_angstrom": 10.85, "positions_angstrom": {"B": [[8.3, 6.269, 3.806], [2.362, 6.172, 5.199], [5.242, 0.246, 6.881], [7.67, 10.601, 9.412], [2.446, 10.213, 4.796], [8.87, 9.332, 1.993], [9.896, 2.685, 1.833], [2.81, 1.292, 2.548], [6.727, 9.328, 3.371], [1.704, 1.681, 6.085], [3.229, 9.286, 9.737], [3.676, 6.698, 0.612], [4.982, 10.325, 5.076], [1.626, 8.222, 8.106], [10.825, 3.508, 5.82], [7.438, 0.282, 0.768], [8.886, 5.664, 9.853], [10.534, 9.461, 6.72], [0.502, 4.643, 1.177], [5.847, 3.95, 5.68], [4.434, 5.757, 6.685], [6.72, 6.725, 5.872]], "La": [[10.053, 6.492, 6.718], [4.22, 2.712, 8.49], [6.246, 1.842, 3.46], [4.205, 9.859, 1.619], [0.379, 10.836, 0.395], [5.805, 8.245, 8.235], [0.69, 7.395, 3.181], [10.291, 0.056, 4.168], [0.492, 3.354, 8.941], [5.031, 6.276, 3.251]], "O": [[4.095, 3.193, 0.465], [3.458, 7.527, 1.643], [4.137, 1.205, 2.846], [10.296, 9.381, 2.343], [1.98, 2.062, 10.437], [5.304, 9.735, 6.461], [4.568, 9.12, 10.002], [5.309, 0.682, 8.121], [1.601, 6.849, 8.241], [8.408, 4.921, 0.066], [10.318, 1.195, 9.29], [8.084, 9.472, 3.23], [9.797, 8.881, 5.793], [1.084, 6.6, 5.391], [9.534, 3.764, 5.284], [2.271, 2.551, 2.272], [6.38, 3.977, 1.431], [7.144, 6.528, 4.576], [2.738, 8.947, 8.446], [0.414, 4.326, 6.769], [2.166, 0.621, 5.337], [1.416, 9.413, 4.488], [8.325, 1.421, 4.789], [9.763, 5.18, 8.964], [5.723, 4.158, 9.596], [8.396, 6.959, 9.7], [8.186, 10.774, 8.159], [9.511, 6.514, 4.241], [2.14, 2.066, 7.289], [10.483, 0.006, 6.892], [4.325, 6.334, 8.08], [5.005, 0.9, 5.665], [1.816, 4.549, 0.699], [5.916, 8.429, 2.759], [8.627, 10.574, 1.14], [7.869, 5.719, 2.604], [7.004, 3.283, 6.072], [2.111, 0.156, 2.276], [3.018, 6.758, 10.287], [3.114, 5.66, 6.214], [6.124, 10.277, 4.206], [0.606, 2.331, 5.413], [7.465, 9.265, 9.789], [2.433, 9.801, 10.686], [0.495, 8.696, 7.531], [10.842, 5.709, 1.731], [5.305, 6.708, 5.917], [10.132, 9.063, 10.076], [3.764, 9.836, 4.529], [5.534, 4.06, 4.375], [8.51, 8.186, 1.19], [2.623, 4.466, 8.902], [4.726, 5.756, 0.78], [8.64, 3.202, 2.175], [5.092, 4.431, 6.741], [2.853, 6.294, 3.926], [7.413, 0.747, 10.282], [6.344, 0.403, 1.539], [9.123, 2.223, 7.258], [7.484, 6.953, 6.932], [10.65, 3.43, 0.911], [10.318, 1.513, 2.272]], "Si": [[2.489, 3.052, 0.749], [8.76, 8.366, 10.452], [5.279, 4.287, 0.244], [7.939, 4.53, 1.528], [2.894, 6.027, 8.847], [8.463, 2.641, 5.811], [9.534, 0.809, 7.959]]}}, "run_times": ["melt and quench on the learned potential PET-MAD-S 1.6 (with VASP's single points, to correct its pressure), 6 runs (101 atoms): 3,944 to 6,365 s each on 4 vCPUs (AMD EPYC, Intel Xeon).", "r²SCAN+rVV10 relaxation in VASP, 6 runs (101 atoms): 315 to 1,045 s each on 16 vCPUs (AMD EPYC, Intel Xeon).", "r²SCAN response to a field in VASP, 4 runs (101 atoms): 1,094 to 2,344 s each on 16 vCPUs (AMD EPYC, Intel Xeon).", "r²SCAN+rVV10 force constants in VASP, 4 runs (101 atoms): 788 to 1,355 s each on 16 vCPUs (AMD EPYC, Intel Xeon).", "r²SCAN+rVV10 elastic constants in VASP, 6 runs (101 atoms): 1,079 to 1,410 s each on 16 vCPUs (AMD EPYC, Intel Xeon).", "HSE06 levels in VASP, 4 runs (101 atoms): 135 to 265 s each on 16 vCPUs (AMD EPYC, Intel Xeon).", "r²SCAN optical spectrum in VASP, 4 runs (101 atoms): 467 to 1,040 s each on 16 vCPUs (AMD EPYC, Intel Xeon).", "r²SCAN response to a field in VASP (again, by damped steps, as the Born charges had missed their sum rule) (101 atoms): 2,265 s on 16 vCPUs (AMD EPYC)."]}